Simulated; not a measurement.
{"formula": "Pd7BiP2", "space_group": "I4/mmm", "property": "orbital make-up of the electronic states", "method": {"name": "r²SCAN, with Löwdin's projections of the states", "program": "our DFT code", "known_error": "In our tests on 61 crystals, our DFT code and VASP agreed within 0.05 eV on a centre and 1 point on a share nine times in ten, but another choice of orbitals often changes a share by 10 to 60% of itself, and typically moves a centre by 0.1 eV, or by 0.3 for an early metal's d and 0.7 for a metal's p."}, "notes": ["Our DFT code projects the states on free atoms' orbitals, made orthogonal by Löwdin's method, and our own script averages over energy, so counts and shares are approximate.", "A shell's centre is the mean energy of the middle 80% of its filled states, over all its element's atoms, and its marks are the means around their 10% and 90% points. Its count includes its share of the bonds, so a formally empty shell has one too.", "Energies are from the Fermi level, and states are counted down to −12 eV, or −17 for Bi 6s, Bi 6p and P 3p. A shell may have gaps between its marks, so its centre is a mean and needn't be a level. Weight in a distant band can pull a mark far out, and the centre too.", "Densities of states are of both spins, and are converged to about 5%, except beside narrow peaks and in dips. Those at the Fermi level are averaged over about 0.1 eV, so beside a steep edge they take in its tail.", "The rest of the states lies in shells that aren't named, such as most elements' outer s, or in no orbital, as between the atoms. Most metals' empty p shells aren't projected on, so their neighbours' counts and shares take in part of that weight.", "These states are calculated without spin–orbit coupling, which would split Bi 6p."], "structure": {"cell": {"a": 4.022, "c": 19.907}, "sites": [["Pd", "2a", 0, 0, 0], ["Pd", "4d", 0, 0.5, 0.25], ["Pd", "8g", 0, 0.5, 0.1106], ["Bi", "2b", 0, 0, 0.5], ["P", "4e", 0, 0, 0.175]], "relaxed_in": "r²SCAN", "starting_structure": "a calculated one from the Alexandria database"}, "values": {"filled_shells": {"Pd 4d": {"electrons_per_atom": 9.2, "centre_eV": -3.4, "lower_mark_eV": -5.6, "upper_mark_eV": -1.7}, "Bi 6s": {"electrons_per_atom": 1.8, "centre_eV": -11.22, "lower_mark_eV": -12.5, "upper_mark_eV": -2.5}, "Bi 6p": {"electrons_per_atom": 3.1, "centre_eV": -4.21, "lower_mark_eV": -6.2, "upper_mark_eV": -0.7}, "P 3p": {"electrons_per_atom": 3.5, "centre_eV": -5.45, "lower_mark_eV": -7.0, "upper_mark_eV": -1.2}}, "states_at_the_fermi_level_per_eV_per_atom": 0.49, "mean_states_per_eV_per_atom_in_ranges_from_the_fermi_level": {"−1.5 to 0 eV": 0.45, "−0.3 to 0 eV": 0.5, "0 to 0.3 eV": 0.43, "0 to 1.5 eV": 0.44}, "shares_at_the_fermi_level_percent": {"Pd 4d": 53, "P 3p": 21, "Bi 6p": 11, "Bi 6s": 2, "the rest": 13}, "states_at_the_fermi_level_per_eV_per_atom_of_its_element": {"Pd 4d": 0.37, "Bi 6s": 0.12, "Bi 6p": 0.51, "P 3p": 0.51}}, "ground_state": {"method": "r²SCAN", "program": "our DFT code", "energy_above_hull_meV_per_atom": 46, "magnetic_order": "none"}, "notes_on_the_results": {"notes": ["Within 1.5 eV of the Fermi level the density of states, per eV and atom and averaged over about 0.1 eV, is highest (0.70) at the lower end of that range. Within 1.5 eV of the Fermi level it is lowest (0.29) at −0.95 eV."]}, "run_times": {"this_property": ["Our DFT code, r²SCAN single point with density of states (10 atoms, 9×9×9 k-mesh, 17×17×17 k-mesh for the density of states): 27 s on 16 vCPUs (AMD EPYC)."]}}